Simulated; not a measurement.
{"formula": "Ce4CNH2", "space_group": "P2/m", "property": "magnetic ground state among collinear orders", "method": {"name": "r²SCAN", "program": "dft", "known_error": "On compounds of Ce, Yb and the actinides in our tests, it told rightly whether a magnet has a net moment or is an antiferromagnet in 29 of 41, and gave moments to 30 of 43 that have no magnetic order. Its competing phases and elements may have used any of our builds. Put on one zero, their energies agreed within 0.13 meV per atom in nine of ten, but about one magnetic run in fifty ended in another state."}, "notes": ["The moments are spins alone, and a site's is that within a sphere whose radius is about 0.4 of its atom's shortest bond.", "A label such as Ce1 counts that element's sites, in the structure's order.", "r²SCAN leaves the 4f electron of trivalent Ce at the Fermi level, which can make an insulator a metal. A partly filled 4f shell has several states in r²SCAN, and a calculation can end in one that is up to 0.1 eV per atom above the lowest.", "r²SCAN can give a metal moments that are too large, or that the real one lacks, and can choose the wrong order.", "The moment on Ce is the spin alone, without the orbital moment, which opposes the spin and is usually larger."], "caution": "Some of these results are doubtful; see the notes after them.", "structure": {"cell": {"a": 6.23, "b": 3.605, "c": 6.465, "beta": 108.74}, "sites": [["Ce", "2m", 0.2591, 0, 0.769], ["Ce", "2n", 0.2469, 0.5, 0.2333], ["C", "1a", 0, 0, 0], ["N", "1e", 0.5, 0.5, 0], ["H", "1f", 0, 0.5, 0.5], ["H", "1g", 0.5, 0, 0.5]], "relaxed_in": "r²SCAN", "starting_structure": "a calculated one from the Alexandria database"}, "values": {"magnetic_order": "antiferromagnetic", "kind_of_order_is_decided_in_this_method": true, "net_moment_μB_per_formula_unit": 0.0, "site_moments_μB": {"Ce1": [0.87, -0.87], "Ce2": [0.8, -0.8]}, "list_of_orders": [{"order": "the ground state's order (spins opposed in all of the Ce1–Ce1 pairs at 3.48 Å, all of the Ce1–Ce2 pairs at 3.51 Å, none at 3.54 Å, all of the Ce2–Ce2 pairs at 3.55 Å, none at 3.57 Å, none at 3.84 Å, all of the Ce1–Ce1 pairs at 4.98 Å and all of the Ce2–Ce2 pairs at 4.99 Å)", "energy_meV_per_magnetic_atom": -6.9}, {"order": "spins opposed in none of the Ce1–Ce1 pairs at 3.48 Å, all of the Ce1–Ce2 pairs at 3.51 Å, all at 3.54 Å, all of the Ce2–Ce2 pairs at 3.55 Å, none at 3.57 Å, all at 3.84 Å, none of the Ce1–Ce1 pairs at 4.98 Å and none of the Ce2–Ce2 pairs at 4.99 Å", "energy_meV_per_magnetic_atom": -5.8}, {"order": "spins opposed in all of the Ce1–Ce1 pairs at 3.48 Å, all of the Ce1–Ce2 pairs at 3.51 Å, none at 3.54 Å, none of the Ce2–Ce2 pairs at 3.55 Å, none at 3.57 Å, none at 3.84 Å, all of the Ce1–Ce1 pairs at 4.98 Å and all of the Ce2–Ce2 pairs at 4.99 Å", "energy_meV_per_magnetic_atom": -4.1}, {"order": "parallel spins", "energy_meV_per_magnetic_atom": 0}]}, "ground_state": {"method": "r²SCAN", "program": "dft", "energy_above_hull_meV_per_atom": 13}, "notes_on_the_results": {"notes": ["By their coarse meshes of k-points, the list's energies can be several meV off.", "Spins are opposed in all of the Ce1–Ce1 pairs at 3.49 Å and in all of the Ce1–Ce2 pairs at 3.52 Å. The spins form (001) layers 2.8 to 3.3 Å apart, two up and two down. The pairs that N bridges at over 140° are Ce–N–Ce at 5.02 Å (180°), all opposed.", "This is the lowest state found from 35 collinear starts. The list's distances and energies, per Ce, are from rougher runs with fewer k-points, on the structure relaxed from parallel spins. With the two compared states relaxed and with the full k-points, this state lies 10.6 meV per Ce below parallel spins. The list leaves out further states, from +0.9 up."]}}